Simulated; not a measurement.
{"formula": "CsCa(N3)3·H2O", "space_group": "P-1", "property": "point defect", "of": {"defect": "O vacancy"}, "method": {"name": "r²SCAN supercell at one k-point, searched from several starting structures in PBEsol, corrected for its size, and set against HSE06's band edges", "program": "VASP 6.6.1, with our DFT code for the band edges and the permittivity, and pydefect 0.10.1 for the correction", "known_error": "Seven anion vacancies' levels were 0.6 eV from measured ones on average; formation energies were 0.5 eV off for Schottky and Frenkel pairs, nearly all in halides, and a like calculation of neutral oxygen vacancies was 0.8 eV off."}, "notes": ["Charges from +2 to −2 were calculated, in a supercell of 84 atoms whose images lie 10.4 Å apart. There, at one mean-value k-point, away from Γ, VASP relaxed 14 defect structures with PBEsol, and then, with r²SCAN, the best at each charge that the defect held. A relaxation stops, often at its first step in the second functional, once it is predicted to gain under 4 meV more in the first or 8 meV in the second, and that gain is counted. One that runs out of steps may have up to 50 meV left. The size correction (after Kumagai and Oba) uses a static permittivity of 4.9 to 8.2 by axis.", "Only the nearest neighbours are listed, so longer bonds may be left out.", "The remaining notes are on the crystal's structure and ground state.", "r²SCAN makes azides too stable beside N₂. So an azide can seem stable though the real one would release energy by giving off N₂.", "The gap in r²SCAN is typically 20 to 30% too narrow, by our tests."], "caution": "Some of these results are doubtful; see the notes after them.", "values": {"stable_charges": null, "transition_levels": null, "formation_energy_with_fermi_level_at_valence_band_top_eV": null, "formation_energy_with_fermi_level_in_mid_gap_eV": null}, "structure": {"cell": {"a": 6.835, "b": 7.569, "c": 8.793, "alpha": 71.24, "beta": 82.72, "gamma": 80.39}, "sites": [["Cs", "2i", 0.2424, 0.1806, 0.0956], ["Ca", "2i", 0.3097, 0.1871, 0.6], ["O", "2i", 0.1075, 0.4019, 0.7208], ["N", "2i", 0.0408, 0.8172, 0.4472], ["N", "2i", 0.1852, 0.8664, 0.4661], ["N", "2i", 0.2297, 0.6192, 0.893], ["N", "2i", 0.2559, 0.7743, 0.8705], ["N", "2i", 0.2799, 0.9313, 0.8504], ["N", "2i", 0.3077, 0.436, 0.3387], ["N", "2i", 0.3326, 0.9187, 0.4826], ["N", "2i", 0.3905, 0.5704, 0.2908], ["N", "2i", 0.4709, 0.7044, 0.2421], ["H", "2i", 0.026, 0.5419, 0.3113], ["H", "2i", 0.1565, 0.4909, 0.7612]], "relaxed_in": "r²SCAN", "starting_structure": "a measured one from the Crystallography Open Database"}, "ground_state": {"method": "r²SCAN", "program": "our DFT code", "energy_above_hull_meV_per_atom": 206, "magnetic_order": "none"}, "notes_on_the_results": {"notes": ["The band edges are HSE06's, by our DFT code, 5.4 eV apart. Aligned by the mean electrostatic potential, HSE06's valence-band top lies 0.48 eV below r²SCAN's, and its conduction-band bottom 0.39 eV above r²SCAN's, whose gap is 4.53 eV with the supercell's settings. Unless it is said below, a deep level stays put while those edges move, so its depth changes by that edge's shift.", "The defect's levels aren't settled, since at a charge of +1 a run didn't finish or didn't settle.", "The study goes on without counting those runs of the defect, so none of the numbers below is settled. That leaves no calculated state at a charge of +1, though one there may be stable. It may lie far lower, so any formation energy below may be far too high, and any charge beyond those that were calculated is a guess. As the Fermi level rises through the gap, the defect's charge goes from +2 to 0. (+2/0) isn't settled: at a charge of +1, a state that holds its electron may be missing. Whatever that state's energy, the charges +2 and 0 cross 1.31 eV above the valence-band top and 4.10 eV below the conduction-band bottom. The charge of 0 may not be stable at all, since the state at a charge of +1 may lie lower.", "At a charge of 0, its 2 nearest H (at first 0.98 Å away) move about 0.5 Å inwards, and two H have formed a bond of 0.75 Å. At a charge of +2, one H atom nearby moves 1.1 Å away from the site, and then has 1 N at 1.09 Å, while one other H atom moves 0.9 Å away from the site, and 4 atoms have between them formed 2 H–N bonds of 1.03 to 1.09 Å.", "Formation energy, not settled: −0.01 eV with the Fermi level in mid-gap (−2.63 eV at the valence-band top and −0.01 eV at the conduction-band bottom), with a chemical potential, counted from the element at 0 K, of −3.50 eV for O, in equilibrium with solid CaO from the Materials Project, solid CsN₃ from the Materials Project, solid Cs(NH₃)NH₂ from the Materials Project and solid CsCa(NH₂)₃ (structure by analogy). By these energies the crystal can't form from H₂, N₂ and O₂ at 1000 K and 1 bar (−0.71 eV for H, −1.03 eV for N and −1.10 eV for O), so, of the growths that its competing phases allow, the one that needs the least of those gases is taken, whether or not it is the best. Under the conditions that favour it least, it costs 0.44 eV more. Where the energy is below zero, the defect would form until it had moved the Fermi level. These energies put the crystal 198 meV per atom above its competing phases of other formulas, so it is taken as level with them, which narrows the chemical potentials' range or fixes them.", "These further numbers aren't settled. With a calculated band mass of 2 free-electron masses, a hydrogen-like model would bind the electron at a charge of +1 by roughly 3.1 eV, though it doesn't hold for so tight an orbit."]}, "run_times": {"this_property": ["Our DFT code, r²SCAN single point (28 atoms, 24 k-points): 19 s on 4 vCPUs (AMD EPYC).", "Our DFT code, HSE06 single point with band energies (28 atoms, 18 k-points, bands at 2 k-points): 2.5 min on 16 vCPUs (AMD EPYC).", "Our DFT code, r²SCAN single point with band energies (28 atoms, 48 k-points, bands at 4 k-points): 9 s on 16 vCPUs (AMD EPYC).", "Our DFT code, r²SCAN DFPT Γ-point phonons, permittivity and Born charges with their ground state (28 atoms, 24 k-points, further k-points of its own for the field's response): 71 s on 16 vCPUs (AMD EPYC).", "pydefect, finite-size charge corrections, 12 runs: 2 to 3 s each on 4 vCPUs (AMD EPYC), summing to 27 s.", "Its runs, timed or not, include those on the perfect crystal, and any on an element, but not those behind its hull of competing phases."]}}